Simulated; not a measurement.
{"formula": "LaCuFeO4(O2)", "space_group": "P1", "property": "infrared spectrum", "method": {"name": "r²SCAN+U (U = 2.5 eV on Fe), from the harmonic vibrations at Γ and the Born charges, with those charges from Berry phases, and with the electronic permittivity in HSE06", "program": "dft", "known_error": "In our tests of r²SCAN on 200 measured infrared and Raman lines of 41 crystals, half of the frequencies were within 1.6% and nine in ten within 7%, soft ones worst, but no intensity was compared with a measurement; none of those tests was on a magnet."}, "notes": ["In our tests HSE06's electronic permittivity was 5% below the measured one in MnO, and 7 to 25% below PBEsol+U's in four oxides.", "By symmetry, the optical modes are 24A, seen in both Raman and infrared spectra.", "Only a few kinds of bond are examined in naming a mode's motion, so it may also stretch others.", "The lines are at their harmonic, transverse frequencies. Stability away from Γ wasn't calculated. Intensities are areas, averaged over directions and for a mole of the formula as it's written. A relative one has the largest as 100. Only the main shares of the kinetic energy are given.", "The remaining notes are on the crystal's structure and ground state.", "r²SCAN binds monovalent Cu in oxides too weakly against divalent Cu and the metal, by about 0.1 eV for each Cu atom in our test against measurement. So it makes Cu₂O unstable against CuO and Cu, though the real one is stable.", "In our tests on oxides, the gap in r²SCAN with a U missed measured ones by 0.5 eV on average, and was about as often too wide as too narrow.", "r²SCAN+U can choose the wrong magnetic order, or give one to a crystal that really has none."], "structure": {"cell": {"a": 4.101, "b": 5.106, "c": 6.505, "alpha": 77.55, "beta": 76.06, "gamma": 72.42}, "sites": [["La", "1a", 0, 0, 0], ["Cu", "1a", 0.253, 0.1519, 0.4839], ["Fe", "1a", 0.7634, 0.7306, 0.6416], ["O", "1a", 0.2009, 0.428, 0.1009], ["O", "1a", 0.2183, 0.817, 0.6407], ["O", "1a", 0.2542, 0.4716, 0.2793], ["O", "1a", 0.5972, 0.8385, 0.9168], ["O", "1a", 0.6989, 0.9769, 0.3704], ["O", "1a", 0.9053, 0.3426, 0.6747]], "relaxed_in": "r²SCAN+U (U = 2.5 eV on Fe)", "starting_structure": "a calculated one from the Alexandria database"}, "values": {"infrared_active_lines": 24, "strongest_line_cm-1": 557, "its_intensity_km_per_mol": 990, "total_intensity_km_per_mol": 5270, "highest_polar_longitudinal_frequency_cm-1": 1192, "lines": [{"frequency_cm-1": 98, "symmetry": "A", "relative_intensity": 4, "raman_active": true, "kinetic_energy": "O 40%, La 37%, Cu 18%"}, {"frequency_cm-1": 113, "symmetry": "A", "relative_intensity": 4, "raman_active": true, "kinetic_energy": "La 48%, O 27%, Cu 21%"}, {"frequency_cm-1": 116, "symmetry": "A", "relative_intensity": 3, "raman_active": true, "kinetic_energy": "O 70%"}, {"frequency_cm-1": 146, "symmetry": "A", "relative_intensity": 2, "raman_active": true, "kinetic_energy": "O 54%, Fe 31%"}, {"frequency_cm-1": 163, "symmetry": "A", "relative_intensity": 7, "raman_active": true, "kinetic_energy": "O 59%, Fe 16%"}, {"frequency_cm-1": 177, "symmetry": "A", "relative_intensity": 15, "raman_active": true, "kinetic_energy": "O 52%, Fe 22%, La 18%"}, {"frequency_cm-1": 193, "symmetry": "A", "relative_intensity": 24, "raman_active": true, "kinetic_energy": "O 52%, Fe 27%"}, {"frequency_cm-1": 199, "symmetry": "A", "relative_intensity": 2, "raman_active": true, "kinetic_energy": "O 70%, Cu 20%"}, {"frequency_cm-1": 219, "symmetry": "A", "relative_intensity": 13, "raman_active": true, "kinetic_energy": "O 67%, Cu 16%"}, {"frequency_cm-1": 234, "symmetry": "A", "relative_intensity": 3, "raman_active": true, "kinetic_energy": "O 83%"}, {"frequency_cm-1": 260, "symmetry": "A", "relative_intensity": 19, "raman_active": true, "kinetic_energy": "O 72%"}, {"frequency_cm-1": 285, "symmetry": "A", "relative_intensity": 6, "raman_active": true, "kinetic_energy": "O 52%, Fe 27%, Cu 18%"}, {"frequency_cm-1": 310, "symmetry": "A", "relative_intensity": 16, "raman_active": true, "kinetic_energy": "O 62%, Cu 19%, Fe 18%"}, {"frequency_cm-1": 349, "symmetry": "A", "relative_intensity": 38, "raman_active": true, "kinetic_energy": "O 75%, Fe 17%"}, {"frequency_cm-1": 378, "symmetry": "A", "relative_intensity": 60, "raman_active": true, "kinetic_energy": "O 91%", "motion": "stretches Fe–O"}, {"frequency_cm-1": 469, "symmetry": "A", "relative_intensity": 14, "raman_active": true, "kinetic_energy": "O 91%"}, {"frequency_cm-1": 476, "symmetry": "A", "relative_intensity": 34, "raman_active": true, "kinetic_energy": "O 93%"}, {"frequency_cm-1": 492, "symmetry": "A", "relative_intensity": 24, "raman_active": true, "kinetic_energy": "O 88%", "motion": "stretches Fe–O"}, {"frequency_cm-1": 515, "symmetry": "A", "relative_intensity": 6, "raman_active": true, "kinetic_energy": "O 85%", "motion": "stretches Cu–O"}, {"frequency_cm-1": 557, "symmetry": "A", "relative_intensity": 100, "raman_active": true, "kinetic_energy": "O 80%", "motion": "stretches Fe–O"}, {"frequency_cm-1": 591, "symmetry": "A", "relative_intensity": 29, "raman_active": true, "kinetic_energy": "O 82%", "motion": "stretches Cu–O and Fe–O"}, {"frequency_cm-1": 597, "symmetry": "A", "relative_intensity": 29, "raman_active": true, "kinetic_energy": "O 85%", "motion": "stretches Cu–O"}, {"frequency_cm-1": 659, "symmetry": "A", "relative_intensity": 47, "raman_active": true, "kinetic_energy": "O 90%", "motion": "stretches Cu–O and Fe–O"}, {"frequency_cm-1": 1180, "symmetry": "A", "relative_intensity": 33, "raman_active": true, "kinetic_energy": "O 100%", "motion": "stretches O–O"}]}, "ground_state": {"method": "r²SCAN+U", "program": "dft", "energy_above_hull_meV_per_atom": 159, "magnetic_order": "antiferromagnetic"}, "notes_on_the_results": {"notes": ["The Born charges, as means over directions and each element's atoms, are 4.41 for La, 1.41 for Cu, 3.28 for Fe and −1.52 for O. A line's dipole needn't follow from the mean Born charges, since their principal values run from 3.27 to 5.49 for La, from 0.85 to 2.16 for Cu, from 2.64 to 3.89 for Fe and from −3.55 to 0.93 for O."]}, "run_times": {"this_property": ["r²SCAN+U finite-difference Γ-point phonons with their ground state (18 atoms, 96 k-points, spin-polarised): 11 min on 16 vCPUs (AMD EPYC).", "r²SCAN+U single point with Berry-phase polarisation, 55 runs (18 atoms, 240 k-points, spin-polarised): 34 s to 1.8 min each on 16 vCPUs, summing to 45 min.", "HSE06 single point (18 atoms, 36 k-points, spin-polarised): 48 s on 16 vCPUs (AMD EPYC).", "HSE06 DFPT permittivity and Born charges with their ground state (18 atoms, 36 k-points, further k-points of its own for the field's response, spin-polarised): 5.4 min on 32 vCPUs (AMD EPYC).", "Together these used 18 vCPU-hours."]}}